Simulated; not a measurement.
{"formula": "Cs2CuAl3F12", "space_group": "R-3m", "property": "effective masses", "method": {"name": "r²SCAN without spin–orbit coupling or phonons, as the bare bands' conductivity masses, averaged over each edge's carriers at 300 K", "program": "The DFT code and BoltzTraP2 26.3.1"}, "notes": ["A carrier's mass is the harmonic mean over directions.", "The distance to the next band is the least at one k-point, among the states within 0.1 eV of the edge.", "Values are capped at 50 mₑ. A heavier mass is only rough, and the interpolation's noise can make it far too light.", "Coordinates of k are in the reciprocal axes of the conventional cell.", "The remaining notes are on the crystal's structure and ground state.", "r²SCAN puts Cu's and Ag's filled d levels too high, so such a compound's gap is typically 1 to 2 eV too narrow, and can close."], "caution": "Some of these results are doubtful; see the notes after them.", "values": {"electron_mass_mₑ": 0.54, "electron_masses_by_direction_mₑ": {"in the ab plane": 0.54, "along c": 0.56}, "electron_density_of_states_mass_mₑ": 0.54, "effective_density_of_conduction_states_at_300_K_per_cm3": 9.9e+18, "conduction_bottom_at": "Γ", "distance_to_the_next_conduction_band_eV": 2.23, "hole_mass_mₑ": "over 50", "hole_masses_by_direction_mₑ": {"in the ab plane": "over 50", "along c": "over 50"}, "hole_density_of_states_mass_mₑ": "over 50", "valence_top_at": "zone-boundary point k = (0, 0.5, 1)", "distance_to_the_next_valence_band_eV": 0.0}, "structure": {"cell": {"a": 7.012, "c": 18.074}, "sites": [["Cs", "6c", 0, 0, 0.3786], ["Cu", "3a", 0, 0, 0], ["Al", "9d", 0.5, 0, 0.5], ["F", "18h", 0.1251, 0.8749, 0.1733], ["F", "18h", 0.1541, 0.8459, 0.9305]], "relaxed_in": "r²SCAN", "starting_structure": "a calculated one from the Alexandria database"}, "ground_state": {"method": "r²SCAN", "program": "dft", "energy_above_hull_meV_per_atom": 36, "magnetic_order": "none"}, "notes_on_the_results": {"notes": ["The valence band comes within 0.02 eV of its top at Γ too.", "Holes, whose edge lies at the zone-boundary point k = (0, 0.5, 1): 620 mₑ in the ab plane and 930 along c, with a harmonic mean of 700. Their band comes within 0.02 eV of that edge at Γ, where the gap counts as direct. Their density-of-states mass, with all bands and valleys, is 57 mₑ. At the edge's own wavevector, the next band lies 0.02 eV lower. Among the states within 0.1 eV of the edge, that vertical distance falls to zero.", "The gap of these bands, 1.83 eV, is well under HSE06's with spin–orbit coupling, 3.76, so their edges may be other states than the real ones, or have other shapes."], "on_the_method": {"known_error": "We have no test on bands as narrow as its holes', whose masses depend strongly on the functional, and whose real carriers often hop as small polarons."}}, "run_times": {"this_property": ["r²SCAN single point with band energies, 2 runs (18 atoms, 50 k-points): 10 s (bands at 1 k-point) and 16 s (bands at 32 k-points) on 4 vCPUs (Intel Xeon).", "r²SCAN single point with band energies, 4 runs (18 atoms, 50 k-points): from 5 s (bands at 69 k-points) to 28 s (bands at 320 k-points) on 16 vCPUs, summing to 61 s.", "BoltzTraP2, band interpolation and Boltzmann transport (18 atoms, 6 bands, 125 irreducible k-points): 4 s on 4 vCPUs (AMD EPYC).", "Together these used 18 vCPU-minutes."]}}